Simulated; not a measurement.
{"formula": "Sn2GeF6", "space_group": "P-1", "property": "refractive index and optical absorption", "method": {"name": "r²SCAN by independent particles, moved to HSE06's gap, without excitons, local fields, phonons or spin–orbit coupling", "program": "dft", "known_error": "In our tests on 54 crystals with direct gaps over 1.2 eV, it missed the refractive index measured below the gap by 3% on average, while Abbe numbers were about a quarter too high, and absorption near the edge was often only half the measured."}, "notes": ["The onsets rest on HSE06's gap, which is too narrow in such halides, and leave out excitons, which lower a real edge and so take back part of that error. In our tests on five, that gap lay from 1.5 eV under the measured edge of absorption to 0.3 above it.", "Coordinates of k are in the reciprocal axes of the conventional cell.", "The remaining notes are on the crystal's structure and ground state.", "The gap of a halide in r²SCAN is typically 25 to 35% too narrow, by our tests."], "values": {"refractive_index_at_long_wavelengths": 1.78, "electronic_permittivity": 3.17, "refractive_index_at_589_nm": 1.83, "refractive_index_at_589_nm_by_polarisation": {"at 51° from a": 1.82, "at 13° from b": 1.83, "at 37° from c": 1.85}, "birefringence_at_long_wavelengths": 0.024, "birefringence_at_589_nm": 0.03, "abbe_number": 21, "onset_of_direct_absorption_at_1_per_μm_eV": 4.62, "onset_above_band_gap_eV": 0.29, "onset_of_direct_absorption_at_10_per_μm_eV": 4.97, "direct_absorption_at_589_nm_per_μm": 0, "efficiency_of_an_ideal_solar_cell_0.5_μm_thick_by_direct_absorption_percent": 0.0}, "structure": {"cell": {"a": 6.992, "b": 7.176, "c": 7.226, "alpha": 86.64, "beta": 85.49, "gamma": 62.11}, "sites": [["Sn", "2i", 0.0809, 0.0355, 0.2592], ["Sn", "2i", 0.4148, 0.3654, 0.2692], ["Ge", "2i", 0.2606, 0.2751, 0.8008], ["F", "2i", 0.1266, 0.3499, 0.2736], ["F", "2i", 0.1751, 1.0119, 0.5245], ["F", "2i", 0.2286, 0.6901, 0.2856], ["F", "2i", 0.3252, 0.442, 0.9493], ["F", "2i", 0.3317, 0.3984, 0.5909], ["F", "2i", 0.4404, 0.9372, 0.1949]], "relaxed_in": "r²SCAN", "starting_structure": "a calculated one from the Alexandria database"}, "ground_state": {"method": "r²SCAN", "program": "dft", "energy_above_hull_meV_per_atom": 34, "magnetic_order": "none"}, "notes_on_the_results": {"notes": ["Every transition is moved up by 0.60 eV, which makes the least direct gap 4.38 eV, as in HSE06. The band gap in HSE06 is 4.34 eV, and without phonons nothing is absorbed between the two.", "The transition across r²SCAN's least direct gap, at the zone-boundary point k = (0.5, 0.5, 0), is forbidden or nearly so: its Kane energy 2|p|²/m is under 0.01 eV. The first transition at that point whose mean Kane energy is 1 eV or more lies 0.56 eV higher.", "Some polarisation reaches 1 per μm at 4.49 eV, and at 4.96 eV all of them do, a spread of 0.47 eV. The first polarisation lies at 41° from c and the last at 29° from b, 88° apart.", "Up to 11 eV, the mean ε₂, smoothed, has a peak of 6.1 at 5.7 eV."]}, "run_times": {"this_property": ["HSE06 single point with band energies (18 atoms, 3×3×3 k-mesh, bands at 8 k-points): 32 s on 16 vCPUs (AMD EPYC).", "r²SCAN single point with independent-particle optics, 2 runs (18 atoms, 4×4×4 k-mesh): 13 s (1 k-point for the optics, 35 empty bands) and 3.0 min (64 empty bands) on 16 vCPUs (AMD EPYC).", "Together these used 60 vCPU-minutes."]}}